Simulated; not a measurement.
{"formula": "Fr2NpBr6", "space_group": "Fm-3m", "property": "Bader charges", "method": {"name": "r²SCAN+U (U = 1 eV on Np), with Bader's analysis of the density", "program": "our DFT code", "known_error": "In our tests on over 100 crystals, our DFT code's and VASP's mean charges of an element differed by 0.01 e in the median, and by about 0.3 e at most, in perchlorates, where our DFT code's match a calculation with all the electrons."}, "notes": ["A Bader charge is not an oxidation state: in a salt it's usually smaller, and in an alloy it also counts how the atoms share the space.", "Our own script averages the atoms' charges, and gives any maximum of the density on a bond between two like atoms of a non-metal or metalloid to those atoms.", "The values leave out spin–orbit coupling.", "The remaining notes are on the crystal's structure and ground state.", "Nearly all the compounds of Fr from which the hull is built are copies of like elements' compounds, so a missing competing phase is likelier than usual.", "The ground state's moments on neptunium are the spins alone, without the orbital moments that spin–orbit coupling brings. The real moments on neptunium, and their order, may be quite different, or they may vanish.", "With spin–orbit coupling a gap in r²SCAN+U is usually too narrow, so it needn't be nearer the real one than the gap without.", "r²SCAN+U can choose the wrong magnetic order, or give one to a crystal that really has none."], "caution": "The crystal's structure or ground state is in some doubt; see the notes after the results.", "structure": {"cell": {"a": 11.304}, "sites": [["Fr", "8c", 0.25, 0.25, 0.25], ["Np", "4a", 0, 0, 0], ["Br", "24e", 0.2452, 0, 0]], "relaxed_in": "r²SCAN+U (U = 1 eV on Np)", "starting_structure": "a guess, made by putting other elements into another crystal's structure, with its cell estimated from like compounds, by learned potentials and a fit to DFT's volumes"}, "values": {"mean_charges_e": {"Fr": 0.88, "Np": 2.16, "Br": -0.65}, "mean_basin_volumes_Å3": {"Fr": 45.1, "Np": 19.3, "Br": 41.5}}, "ground_state": {"method": "r²SCAN+U", "program": "our DFT code", "energy_above_hull_meV_per_atom": 0, "magnetic_order": "antiferromagnetic", "kind_of_order_is_decided_in_this_method": false}, "notes_on_the_results": {"notes": ["The remaining notes are on the crystal's structure and ground state.", "The magnetic order is undecided, since the lowest states are too close to rank with confidence. The spins lie 8.0 Å or more apart and hardly couple, so they would be paramagnetic at all but the lowest temperatures.", "The gap depends on the order: in r²SCAN+U and on the same k-points, another state, with a net moment of 3.0 μB per formula unit, has a gap that is 0.12 eV narrower."]}, "run_times": {"this_property": ["Our DFT code, r²SCAN+U single point with Bader charges (18 atoms, 64 k-points, spin-polarised): 36 s on 16 vCPUs (Intel Xeon)."]}}